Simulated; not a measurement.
{"formula": "RbGeBr3", "space_group": "Pna2_1", "property": "Bader charges", "method": {"name": "r²SCAN+rVV10, with Bader's analysis of the density", "program": "our DFT code", "known_error": "In our tests on over 100 crystals, our DFT code's and VASP's mean charges of an element differed by 0.01 e in the median, and by about 0.3 e at most, in perchlorates, where our DFT code's match a calculation with all the electrons."}, "notes": ["A Bader charge is not an oxidation state: in a salt it's usually smaller, and in an alloy it also counts how the atoms share the space.", "Our own script averages the atoms' charges, and gives any maximum of the density on a bond between two like atoms of a non-metal or metalloid to those atoms.", "The remaining notes are on the crystal's structure and ground state.", "The gap of a halide in r²SCAN+rVV10 is typically 25 to 35% too narrow, by our tests."], "values": {"mean_charges_e": {"Rb": 0.86, "Ge": 0.97, "Br": -0.61}, "mean_basin_volumes_Å3": {"Rb": 29.1, "Ge": 19.1, "Br": 39.9}}, "structure": {"cell": {"a": 8.187, "b": 7.407, "c": 11.17}, "sites": [["Rb", "4a", 0.0911, 0.0395, 0], ["Ge", "4a", 0.0338, 0.5184, 0.2303], ["Br", "4a", 0.0065, 0.5799, 0.0082], ["Br", "4a", 0.1816, 0.8089, 0.2832], ["Br", "4a", 0.2051, 0.8307, 0.7104]], "relaxed_in": "r²SCAN+rVV10", "starting_structure": "a measured one from the Crystallography Open Database"}, "ground_state": {"method": "r²SCAN+rVV10", "program": "our DFT code", "energy_above_hull_meV_per_atom": 0, "magnetic_order": "none"}, "run_times": {"this_property": ["Our DFT code, r²SCAN+rVV10 single point with Bader charges (20 atoms, 72 k-points): 19 s on 16 vCPUs (AMD EPYC)."]}}